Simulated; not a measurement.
{"material": "amorphous In₁₅Se₇₇Te₈", "family": "selector and phase-change alloys", "design": {"base": "Se", "second": "Te", "second_percent": 8, "third": "In", "third_percent": 15, "fourth": null, "fourth_percent": 0}, "nominal_atomic_percent": {"In": 15.0, "Se": 77.0, "Te": 8.0}, "method": "One cell of this glass, which learned potentials quenched from the melt and DFT then relaxed. One cell's values scatter about the glass's. The melts were cooled under a load, which was chosen to bring six trial glasses near their measured densities. So fast a quench leaves more disorder than a real glass has, and the composition may really crystallise or unmix. VASP then calculated the cells in r²SCAN+rVV10 at one k-point, without spin. A learned potential proposes how the ions follow a strain or a field, and directions in which it slides are pinned. That can leave one cell's modulus a fifth too high. The moduli are Voigt's averages, an upper bound. Neighbours are counted within 0.4 Å of the sum of their covalent radii but not across four-membered rings, and their means are over the atoms. The mean bond length averages each kind of bond's median. The formation energy is from the elements' crystals and molecules, with no correction. The electrons' responses are plain r²SCAN's. The spectrum is of independent electrons on a finer mesh, with the empty bands raised by HSE06's shift. Tauc's line is fitted where α is 100,000 to 400,000 per cm. The index is at 1550 nm, from that spectrum alone. The index leaves out the defects' absorption, below the Tauc gap or under 0.25 eV in r²SCAN. A nearly gapless cell's index can be a fifth from the others'.", "check_against_measurements": {"summary": "Against measurements on chalcogenide films and glasses, this method's mean error, and its root-mean-square error in a change, were: density 3% low and 4% (32 cases, and 1 with no value); Young's modulus 14% low and 20% (32 cases); index 7% high and 11% (18 cases); dielectric constant κ 4% high and 24% (8 cases, and 2 with no value); Tauc gap 22% low and 29% (27 cases). Over amorphous materials of all sorts, they were 1% high and 2% for 50 bond lengths, and 1% high and 13% for 53 coordination numbers. Between like materials the Tauc gap did no better than predicting no change. There were too few cases to judge dielectric constant κ. No formation energy or thermal conductivity was compared.", "properties": {"density": {"bar": "met", "least_change_taken_as_resolved": "10%"}, "Young's modulus": {"bar": "missed, with an error in a change of 20%, against a bar of 13% and 44% for predicting no change", "least_change_taken_as_resolved": "22%"}, "refractive index": {"bar": "missed, with an error in a change of 11%, against a bar of 3.5% and 22% for predicting no change", "least_change_taken_as_resolved": "13%"}, "mean bond length": {"bar": "missed, with an error in a change of 2.7% among films, against a bar of 2% and 22% for predicting no change", "least_change_taken_as_resolved": "4%"}, "mean coordination number": {"bar": "missed, with an error in a change of 13% (15% among films), against a bar of 10% and 69% for predicting no change", "least_change_taken_as_resolved": "17%"}}, "failed": {"Tauc gap, between like materials": "an error in a change of 29%, against a bar of 9% and 24% for predicting no change"}}, "atoms_in_the_cell": {"In": 14, "Se": 75, "Te": 8}, "density_g_per_cm3": 4.774, "youngs_modulus_gpa": 16.786, "mean_coordination": 2.598, "mean_bond_length_angstrom": 2.56, "formation_energy_ev_per_atom": -0.127, "bulk_modulus_gpa": 14.065, "shear_modulus_gpa": 6.451, "failures": [], "structure_from_the_learned_potential": {"cubic_cell_side_angstrom": 14.279, "positions_angstrom": {"In": [[9.17, 6.596, 3.287], [7.84, 10.135, 5.51], [5.817, 13.242, 3.073], [3.275, 5.945, 0.575], [1.241, 5.92, 3.873], [2.813, 13.165, 0.142], [4.213, 3.754, 4.411], [12.345, 8.021, 2.802], [8.633, 9.195, 0.093], [8.705, 3.716, 0.134], [11.912, 6.916, 6.447], [1.726, 2.592, 2.156], [4.436, 9.925, 1.525], [0.646, 12.44, 11.458]], "Se": [[3.205, 0.463, 9.336], [7.701, 5.669, 5.383], [11.527, 4.419, 6.703], [4.044, 3.632, 1.687], [12.724, 6.73, 12.873], [9.42, 7.841, 10.987], [14.052, 7.686, 5.043], [3.752, 5.799, 7.981], [1.132, 6.944, 1.512], [9.967, 11.464, 0.116], [4.082, 13.717, 7.478], [8.556, 13.822, 13.948], [7.724, 8.218, 7.407], [5.374, 12.522, 0.66], [9.728, 4.579, 12.237], [2.96, 4.673, 12.602], [10.561, 8.332, 4.782], [1.999, 12.804, 6.541], [0.687, 7.903, 8.526], [8.555, 1.996, 6.828], [10.002, 11.106, 4.08], [10.874, 4.524, 3.592], [3.152, 1.216, 12.958], [8.859, 2.556, 9.048], [4.99, 3.17, 6.892], [12.803, 5.402, 2.537], [4.998, 10.721, 9.143], [0.135, 1.487, 13.257], [7.688, 12.892, 8.816], [1.958, 11.171, 8.221], [11.609, 13.685, 10.568], [0.306, 9.839, 11.452], [14.102, 6.173, 11.042], [1.4, 5.841, 7.682], [0.064, 13.47, 13.895], [12.768, 2.448, 9.481], [7.121, 10.14, 2.053], [7.867, 0.348, 3.787], [4.18, 8.807, 10.059], [2.141, 0.022, 2.638], [11.817, 8.278, 8.662], [2.103, 6.556, 11.511], [11.145, 0.471, 4.974], [0.694, 2.818, 10.226], [13.835, 2.762, 0.847], [5.505, 11.519, 5.096], [5.239, 2.828, 10.307], [2.167, 2.477, 8.475], [3.973, 0.568, 4.037], [11.872, 4.594, 13.259], [7.178, 5.176, 1.676], [13.672, 13.459, 9.473], [4.976, 7.83, 0.074], [7.468, 8.292, 12.234], [3.936, 6.446, 4.173], [12.928, 10.358, 1.906], [10.936, 11.463, 10.897], [6.923, 1.56, 14.143], [10.505, 0.819, 13.701], [13.327, 14.223, 4.395], [7.13, 11.157, 10.27], [11.783, 10.855, 13.004], [1.474, 3.446, 4.644], [3.833, 10.179, 4.122], [1.029, 9.442, 6.708], [11.944, 4.583, 9.074], [0.476, 10.926, 3.25], [2.025, 10.646, 0.704], [8.958, 12.087, 6.988], [8.226, 4.82, 9.086], [10.274, 7.426, 0.969], [10.417, 2.209, 1.35], [6.282, 1.224, 6.67], [7.064, 8.35, 3.595], [3.274, 12.17, 11.775]], "Te": [[2.732, 9.641, 12.285], [7.223, 3.743, 3.822], [9.456, 9.369, 8.873], [5.531, 0.882, 12.07], [13.615, 11.837, 5.409], [4.359, 7.668, 6.359], [9.972, 13.425, 3.068], [6.482, 4.898, 10.988]]}}, "structure_relaxed_by_dft": {"cubic_cell_side_angstrom": 14.381, "positions_angstrom": {"In": [[9.235, 6.749, 3.562], [8.023, 10.33, 5.471], [5.871, 13.378, 3.059], [3.246, 5.958, 0.598], [1.069, 5.769, 3.84], [2.835, 13.165, 0.178], [4.202, 3.622, 4.404], [12.641, 7.99, 2.886], [8.799, 9.011, 14.333], [9.318, 4.688, 0.463], [12.129, 7.148, 6.546], [1.666, 2.517, 2.15], [4.608, 9.951, 1.474], [0.352, 12.351, 11.812]], "Se": [[3.024, 0.479, 9.533], [7.63, 5.771, 5.54], [11.585, 4.679, 6.921], [3.992, 3.593, 1.668], [13.007, 6.95, 12.713], [9.483, 7.687, 10.881], [14.314, 7.76, 5.094], [3.833, 5.918, 7.885], [0.982, 6.805, 1.471], [10.351, 11.139, 14.323], [3.849, 13.812, 7.66], [8.572, 14.293, 14.145], [7.988, 8.395, 7.374], [5.431, 12.584, 0.655], [9.94, 4.686, 12.326], [2.94, 4.644, 12.726], [10.791, 8.518, 4.78], [1.904, 12.809, 6.674], [0.803, 7.819, 8.778], [8.51, 1.982, 6.8], [10.047, 11.326, 3.807], [10.847, 4.604, 3.902], [3.185, 1.129, 13.16], [8.96, 2.489, 9.024], [4.988, 3.192, 6.92], [12.772, 5.293, 2.702], [5.068, 10.628, 9.017], [0.148, 1.304, 13.372], [7.522, 12.983, 8.686], [1.87, 11.108, 8.313], [11.658, 14.252, 10.873], [0.261, 9.744, 11.768], [0.022, 6.209, 10.922], [1.492, 5.831, 7.725], [0.009, 13.435, 14.219], [12.87, 2.619, 9.615], [7.317, 10.145, 1.893], [7.894, 0.46, 3.752], [4.208, 8.828, 10.132], [2.167, 14.338, 2.673], [12.054, 8.575, 8.733], [2.339, 6.482, 11.443], [11.228, 0.42, 5.09], [0.674, 2.94, 10.451], [13.866, 2.634, 0.787], [5.622, 11.642, 5.096], [5.264, 2.659, 10.501], [2.223, 2.645, 8.754], [4.001, 0.547, 4.092], [12.179, 4.781, 13.095], [7.064, 5.273, 1.756], [13.664, 13.628, 9.828], [5.02, 7.767, 0.069], [7.571, 8.12, 12.217], [3.854, 6.385, 4.045], [13.062, 10.303, 1.8], [10.362, 12.29, 10.769], [7.006, 1.714, 14.239], [10.562, 1.149, 13.992], [13.386, 14.188, 4.556], [7.102, 11.225, 10.185], [11.44, 10.853, 12.261], [1.443, 3.336, 4.688], [3.947, 10.309, 4.083], [1.665, 9.303, 6.835], [12.01, 4.775, 9.29], [0.418, 10.936, 3.246], [2.15, 10.606, 0.72], [9.015, 12.288, 6.986], [8.257, 4.712, 9.203], [10.332, 7.196, 1.059], [10.4, 2.541, 1.524], [6.247, 1.217, 6.699], [7.176, 8.499, 3.586], [3.091, 12.185, 11.783]], "Te": [[2.768, 9.682, 12.378], [7.27, 3.861, 3.886], [9.605, 9.492, 8.984], [5.573, 0.749, 12.348], [13.592, 11.734, 5.37], [4.336, 7.752, 6.096], [10.045, 13.701, 3.018], [6.533, 4.694, 11.164]]}}, "run_times": ["melt and quench on a learned NEP in LAMMPS, and an anneal on PET-MAD-S 1.6, 6 runs (97 to 103 atoms): 644 to 1,107 s each on 4 vCPUs (AMD EPYC).", "r²SCAN+rVV10 relaxation in VASP, 6 runs (97 to 103 atoms): 444 to 2,545 s each on 16 vCPUs (AMD EPYC, Intel Xeon).", "r²SCAN response to a field in VASP, with no result, 2 runs: 122 to 180 s each on 16 vCPUs (AMD EPYC).", "r²SCAN+rVV10 elastic constants in VASP, 6 runs (97 to 103 atoms): 687 to 1,382 s each on 16 vCPUs (AMD EPYC, Intel Xeon).", "HSE06 levels in VASP, 4 runs (97 to 103 atoms): 156 to 1,121 s each on 16 vCPUs (AMD EPYC, Intel Xeon).", "r²SCAN optical spectrum in VASP, 4 runs (97 to 103 atoms): 384 to 1,103 s each on 16 vCPUs (AMD EPYC, Intel Xeon).", "r²SCAN response to a field in VASP, 2 runs (103 atoms): 2,193 to 4,196 s each on 16 vCPUs (AMD EPYC).", "r²SCAN+rVV10 force constants in VASP (103 atoms): 904 s on 16 vCPUs (AMD EPYC)."]}